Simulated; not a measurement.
{"formula": "Rb3CeU2S6", "space_group": "C2/m", "property": "effective masses", "method": {"name": "r²SCAN+rVV10 without spin–orbit coupling or phonons, as the bare bands' conductivity masses, averaged over each edge's carriers at 300 K", "program": "The DFT code and BoltzTraP2 26.3.1", "known_error": "We have no test on magnets or on f bands, whose masses depend strongly on the functional."}, "notes": ["A carrier's mass is the harmonic mean over directions.", "The distance to the next band is the least at one k-point, among the states within 0.1 eV of the edge.", "A density-of-states mass is that of one band with both spins which would hold as many carriers.", "The moments are held in their order, which a real crystal may have lost at 300 K. Another order, even of nearly the same energy, can halve or double a heavy mass.", "In reality an actinide's 5f bands are much changed by spin–orbit coupling and by correlation, which are left out, so the figures for any edge that is made of them are only a rough guide.", "Coordinates of k are in the reciprocal axes of the conventional cell.", "The remaining notes are on the crystal's structure and ground state.", "r²SCAN leaves the 4f electron of trivalent Ce at the Fermi level, which can make an insulator a metal. A partly filled 4f shell has several states in r²SCAN, and a calculation can end in one that is up to 0.1 eV per atom above the lowest.", "A partly filled 5f shell has several states in r²SCAN, and a calculation can end in one that is up to 0.1 eV per atom above the lowest, with another gap and another ranking of the magnetic orders.", "The ground state's moments on uranium are the spins alone, without the orbital moments that spin–orbit coupling brings. The real moments on uranium, and their order, may be quite different, or they may vanish.", "r²SCAN puts the filled 5f levels of uranium too high and the empty ones too low, so the real gap may be much wider than r²SCAN's.", "With spin–orbit coupling a gap in r²SCAN+rVV10 is usually too narrow, so it needn't be nearer the real one than the gap without.", "r²SCAN+rVV10 can choose the wrong magnetic order, or give one to a crystal that really has none."], "caution": "Some of these results are doubtful; see the notes after them.", "structure": {"cell": {"a": 7.243, "b": 12.545, "c": 8.004, "beta": 107.56}, "sites": [["Rb", "2a", 0, 0, 0], ["Rb", "4g", 0, 0.335, 0], ["Ce", "2d", 0, 0.5, 0.5], ["U", "4h", 0, 0.1668, 0.5], ["S", "4i", 0.2277, 0, 0.6984], ["S", "8j", 0.2356, 0.3308, 0.6991]], "relaxed_in": "r²SCAN+rVV10", "starting_structure": "a calculated one from the Alexandria database"}, "values": {"electron_mass_mₑ": 0.38, "electron_masses_by_direction_mₑ": {"along b": 0.3, "along a": 0.31, "normal to the ab plane": 0.74}, "electron_density_of_states_mass_mₑ": 0.64, "effective_density_of_conduction_states_at_300_K_per_cm3": 1.3e+19, "conduction_bottom_at": "zone-boundary point k = (0, 1, 0)", "distance_to_the_next_conduction_band_of_its_spin_eV": 0.36, "distance_to_the_conduction_bottom_of_the_other_spin_eV": 0.37, "hole_mass_mₑ": 2.7, "hole_masses_by_direction_mₑ": {"along a": 1.8, "along b": 1.8, "normal to the ab plane": 42}, "hole_density_of_states_mass_mₑ": 5.6, "effective_density_of_valence_states_at_300_K_per_cm3": 3.3e+20, "valence_top_at": "zone-boundary point k = (0, 1, 0)", "distance_to_the_next_valence_band_of_its_spin_eV": 0.0, "distance_to_the_valence_top_of_the_other_spin_eV": 2.71}, "ground_state": {"method": "r²SCAN+rVV10", "program": "dft", "energy_above_hull_meV_per_atom": 0, "magnetic_order": "ferromagnetic", "kind_of_order_is_decided_in_this_method": false}, "notes_on_the_results": {"notes": ["Spin–orbit coupling, which is left out, takes much of r²SCAN+rVV10's gap, so the real masses may be far from these, and even several times lighter.", "The gap of these bands, 0.11 eV, is well under HSE06's, 0.80, so their edges may be other states than the real ones, or have other shapes.", "The conduction band may be cerium's 4f, which r²SCAN misplaces.", "A check of the slopes at some points suggests that the interpolation makes the holes about 8% too heavy.", "The remaining notes are on the crystal's structure and ground state.", "The magnetic order is undecided, since an order that lay near or below parallel spins in rougher runs has no final run on this structure."]}, "run_times": {"this_property": ["r²SCAN+rVV10 single point with band energies, 5 runs (12 atoms, 120 k-points, spin-polarised): from 27 s (bands at 92 k-points) to 81 s (bands at 320 k-points) on 16 vCPUs, summing to 5.1 min.", "BoltzTraP2, band interpolation and Boltzmann transport (12 atoms, 11 bands, 624 irreducible k-points): 9 s on 4 vCPUs (AMD EPYC).", "Together these used 82 vCPU-minutes."]}}